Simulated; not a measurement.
{"material": "amorphous Ti₀.₉Zr₀.₁O₂ on Si", "family": "amorphous insulators on silicon, germanium and other cubic channels", "design": {"channel": "Si", "host": "Ti", "guest": "Zr", "share": 0.1, "nitrogen": 0}, "what": "one cell of amorphous Ti₀.₉Zr₀.₁O₂", "formula": "Ti31Zr3O68", "method": "Quenched from the melt with the learned potential PET-MAD, which also gave the vibrations, and relaxed with its cell in r²SCAN (our DFT code). The gap with vibrations is from one snapshot, so its difference from the gap at rest is noisy. A gap is at Γ. It passes over one filled level for every 20 anions, and up to as many empty ones that are spread over fewer than ten atoms. Our DFT code is version 0.2.0, and VASP is version 6.6.1, in our patched build r10. PET-MAD gives forces in two ways, as the gradient of its energy and by a quicker direct prediction, which needn't agree with it. This cell was quenched with the gradient, and the glasses in the method's own check against measurements with the direct forces. The optical permittivity is from r²SCAN in VASP.", "check_against_measurements": {"summary": "This method failed its check, against internal photoemission from one group on 12 channels and photoemission from seven groups on silicon. Between channels, a change in the insulator's conduction edge over the channel's valence edge was 0.68 eV off (root mean square), where 0.5 was allowed and predicting no change gives 0.70. A change of insulator was 0.69 eV off for electrons, against 0.64, and 0.87 for holes, against 0.92. Without silica, both were about twice as far off as predicting no change. Against internal photoemission, the conduction edges of insulators other than silica lay 0.5 eV too low on silicon, on average, and 0.5 eV too high on germanium. Barriers for holes were 0.7 eV too high on average, and Al₂O₃'s and HfO₂'s on silicon 0.9 to 2.3 eV too high. Nine of the alloy channels weren't compared, SiGe among them. The channel's gap, which the barrier for electrons subtracts, is unchecked, as are the density, the permittivity and the bonds.", "properties": {}}, "caveats": ["By our own rule, a cell is partly crystallised if its cations' strongest Bragg peak is over half a perfect crystal's. Glassy ones have 0.15 to 0.4 of it, and some lie between.", "The hybrid's gaps of these glasses can miss those of real films by about 2 eV either way. Silica's is 9.9 eV against a measured 8.9 (Afanas'ev and Stesmans, 2000)."], "quench_ps": 13.8, "partly_crystallised": false, "density_g_cm3": 3.451, "optical_permittivity_zz": 4.661, "gap_ev": {"r2scan": 3.194, "hse06": 4.4, "dielectric_dependent_pbe0": 4.826, "dielectric_dependent_pbe0_with_vibrations": 4.56}, "cations": {"Ti": {"anions_around": 5.419, "median_bond_angstrom": 1.926}, "Zr": {"anions_around": 6.667, "median_bond_angstrom": 2.114}}, "largest_force_left_ev_angstrom": 0.048, "structure_from_learned_potential": {"lattice_angstrom": [[11.119, 0.0, 0.0], [0.0, 11.119, 0.0], [0.0, 0.0, 11.119]], "sites_fractional": [["O", 0.3083, 0.3593, 0.0603], ["O", 0.0569, 0.5634, 0.6442], ["O", 0.2077, 0.3047, 0.3937], ["O", 0.6129, 0.7326, 0.6095], ["Ti", 0.699, 0.3409, 0.055], ["O", 0.6874, 0.8522, 0.7752], ["O", 0.3584, 0.3455, 0.8085], ["O", 0.7195, 0.6758, 0.9254], ["O", 0.7612, 0.27, 0.613], ["Ti", 0.9836, 0.2627, 0.9082], ["Ti", 0.3323, 0.5031, 0.1524], ["Ti", 0.2681, 0.2765, 0.9307], ["O", 0.8357, 0.7624, 0.1263], ["O", 0.3804, 0.1508, 0.9199], ["Ti", 0.9849, 0.8128, 0.174], ["O", 0.7288, 0.0395, 0.9876], ["O", 0.1097, 0.3813, 0.8661], ["Ti", 0.6194, 0.6955, 0.7808], ["Zr", 0.0941, 0.5283, 0.0169], ["O", 0.7978, 0.1495, 0.4114], ["O", 0.3726, 0.8093, 0.0727], ["O", 0.825, 0.3325, 0.9284], ["O", 0.9544, 0.5803, 0.9139], ["O", 0.2304, 0.6922, 0.7784], ["Ti", 0.687, 0.267, 0.3304], ["O", 0.4051, 0.2962, 0.5312], ["Ti", 0.5119, 0.2613, 0.8195], ["Ti", 0.9378, 0.2646, 0.1675], ["O", 0.9961, 0.3145, 0.5432], ["O", 0.032, 0.925, 0.0681], ["O", 0.3805, 0.5589, 0.6069], ["O", 0.4435, 0.8689, 0.3179], ["O", 0.1842, 0.6059, 0.4479], ["O", 0.1052, 0.7969, 0.2971], ["Ti", 0.0668, 0.9233, 0.4247], ["Ti", 0.3799, 0.286, 0.3755], ["O", 0.4721, 0.6934, 0.8432], ["Ti", 0.7631, 0.871, 0.6183], ["Ti", 0.6227, 0.9641, 0.0961], ["Ti", 0.8133, 0.5157, 0.8802], ["Zr", 0.8908, 0.1432, 0.5994], ["O", 0.4125, 0.4322, 0.2963], ["Ti", 0.0606, 0.3929, 0.6818], ["O", 0.7737, 0.2347, 0.1704], ["O", 0.6173, 0.3753, 0.1995], ["Ti", 0.7861, 0.9878, 0.3739], ["Ti", 0.3834, 0.9897, 0.9817], ["Ti", 0.4473, 0.7481, 0.1993], ["Ti", 0.3351, 0.9963, 0.2623], ["O", 0.508, 0.5837, 0.1478], ["O", 0.704, 0.9955, 0.2373], ["O", 0.6047, 0.7947, 0.1288], ["O", 0.9832, 0.2143, 0.752], ["O", 0.6879, 0.543, 0.7544], ["O", 0.478, 0.0238, 0.1357], ["O", 0.5786, 0.1232, 0.7702], ["O", 0.6822, 0.4178, 0.4122], ["O", 0.8632, 0.7452, 0.6231], ["O", 0.1413, 0.167, 0.9533], ["O", 0.9309, 0.9232, 0.3075], ["O", 0.3815, 0.8026, 0.548], ["O", 0.2097, 0.3791, 0.6434], ["Ti", 0.5254, 0.7866, 0.4766], ["Ti", 0.7448, 0.4261, 0.6352], ["O", 0.5314, 0.6568, 0.3757], ["Ti", 0.3826, 0.4061, 0.6483], ["O", 0.2975, 0.8959, 0.8819], ["O", 0.5523, 0.3685, 0.6997], ["O", 0.6687, 0.9006, 0.4706], ["O", 0.0049, 0.3745, 0.0704], ["O", 0.2134, 0.9697, 0.3745], ["O", 0.2702, 0.591, 0.0036], ["O", 0.0564, 0.167, 0.2334], ["O", 0.5762, 0.3099, 0.9586], ["O", 0.9258, 0.36, 0.3154], ["O", 0.2508, 0.0196, 0.1141], ["O", 0.8768, 0.4361, 0.7351], ["O", 0.5488, 0.2158, 0.3625], ["O", 0.7343, 0.5825, 0.2583], ["O", 0.3489, 0.1455, 0.2999], ["Ti", 0.5736, 0.5135, 0.2923], ["Ti", 0.0641, 0.2491, 0.4039], ["O", 0.3095, 0.6558, 0.2426], ["O", 0.7945, 0.0284, 0.7129], ["O", 0.0463, 0.1005, 0.4789], ["O", 0.0514, 0.6637, 0.1296], ["Ti", 0.843, 0.5044, 0.3623], ["O", 0.536, 0.9441, 0.9326], ["Ti", 0.7129, 0.6693, 0.0932], ["Ti", 0.3237, 0.7312, 0.904], ["Zr", 0.2535, 0.6878, 0.5986], ["Ti", 0.0936, 0.0731, 0.0869], ["O", 0.8357, 0.5315, 0.5265], ["O", 0.174, 0.4872, 0.1995], ["O", 0.0839, 0.799, 0.5374], ["O", 0.9446, 0.1532, 0.034], ["Ti", 0.149, 0.6336, 0.295], ["O", 0.9649, 0.616, 0.3679], ["O", 0.8833, 0.9597, 0.5262], ["Ti", 0.9754, 0.6551, 0.5421], ["Ti", 0.6728, 0.0103, 0.8393], ["O", 0.7461, 0.4991, 0.0442]]}, "structure_after_r2scan": {"lattice_angstrom": [[11.091, 0.055, 0.01], [0.055, 11.136, 0.086], [0.01, 0.086, 11.088]], "sites_fractional": [["O", 0.3057, 0.3617, 0.0579], ["O", 0.0581, 0.5646, 0.6428], ["O", 0.208, 0.3063, 0.3928], ["O", 0.6095, 0.7347, 0.6102], ["Ti", 0.6991, 0.3414, 0.0572], ["O", 0.6851, 0.8525, 0.7751], ["O", 0.3601, 0.3474, 0.8084], ["O", 0.7191, 0.6767, 0.9256], ["O", 0.7635, 0.269, 0.6142], ["Ti", 0.985, 0.2623, 0.9072], ["Ti", 0.3343, 0.5032, 0.1517], ["Ti", 0.2683, 0.2764, 0.93], ["O", 0.835, 0.761, 0.1284], ["O", 0.3809, 0.1513, 0.9191], ["Ti", 0.9852, 0.8113, 0.1714], ["O", 0.7293, 0.0405, 0.9851], ["O", 0.1099, 0.3804, 0.8625], ["Ti", 0.6183, 0.696, 0.7807], ["Zr", 0.0968, 0.5279, 0.0157], ["O", 0.7992, 0.1493, 0.4111], ["O", 0.3733, 0.8119, 0.0716], ["O", 0.828, 0.3356, 0.9336], ["O", 0.9551, 0.5788, 0.914], ["O", 0.228, 0.6941, 0.7776], ["Ti", 0.6861, 0.2675, 0.331], ["O", 0.4048, 0.2918, 0.5328], ["Ti", 0.5134, 0.2615, 0.8195], ["Ti", 0.9402, 0.2653, 0.1685], ["O", 0.9973, 0.3141, 0.5445], ["O", 0.0326, 0.9244, 0.0646], ["O", 0.3828, 0.559, 0.608], ["O", 0.4439, 0.8678, 0.3177], ["O", 0.1909, 0.6013, 0.4454], ["O", 0.1033, 0.7949, 0.2958], ["Ti", 0.0644, 0.9221, 0.4224], ["Ti", 0.3799, 0.2846, 0.3764], ["O", 0.4705, 0.6951, 0.8433], ["Ti", 0.76, 0.8723, 0.6176], ["Ti", 0.6231, 0.9658, 0.0954], ["Ti", 0.813, 0.5172, 0.8815], ["Zr", 0.892, 0.141, 0.5994], ["O", 0.414, 0.4321, 0.297], ["Ti", 0.0601, 0.3946, 0.6809], ["O", 0.7755, 0.2357, 0.1726], ["O", 0.617, 0.376, 0.2014], ["Ti", 0.7862, 0.989, 0.3729], ["Ti", 0.3827, 0.989, 0.9818], ["Ti", 0.4488, 0.7481, 0.1984], ["Ti", 0.3354, 0.9974, 0.262], ["O", 0.5127, 0.5869, 0.1493], ["O", 0.7033, 0.9985, 0.2359], ["O", 0.606, 0.7968, 0.1299], ["O", 0.9814, 0.21, 0.7539], ["O", 0.6876, 0.5429, 0.7563], ["O", 0.4769, 0.025, 0.1342], ["O", 0.5773, 0.1235, 0.7678], ["O", 0.6806, 0.4171, 0.414], ["O", 0.8589, 0.7435, 0.6276], ["O", 0.1406, 0.168, 0.9541], ["O", 0.9318, 0.9264, 0.3037], ["O", 0.3771, 0.8014, 0.5463], ["O", 0.2106, 0.3824, 0.6423], ["Ti", 0.5221, 0.7881, 0.4757], ["Ti", 0.7427, 0.4242, 0.6377], ["O", 0.5312, 0.656, 0.3781], ["Ti", 0.3832, 0.4053, 0.6465], ["O", 0.2942, 0.8989, 0.8818], ["O", 0.5548, 0.3692, 0.6981], ["O", 0.667, 0.9028, 0.4702], ["O", 0.012, 0.3744, 0.0727], ["O", 0.2117, 0.9677, 0.3717], ["O", 0.2726, 0.5931, 0.0033], ["O", 0.0576, 0.1654, 0.2353], ["O", 0.5777, 0.3078, 0.9585], ["O", 0.9279, 0.3606, 0.317], ["O", 0.2504, 0.0209, 0.1144], ["O", 0.8771, 0.4351, 0.7362], ["O", 0.549, 0.2132, 0.3643], ["O", 0.7355, 0.5811, 0.2597], ["O", 0.3482, 0.1461, 0.2994], ["Ti", 0.5746, 0.5136, 0.2974], ["Ti", 0.065, 0.2489, 0.4053], ["O", 0.3107, 0.6555, 0.2392], ["O", 0.7924, 0.0257, 0.7085], ["O", 0.0457, 0.0994, 0.48], ["O", 0.0532, 0.6634, 0.1265], ["Ti", 0.8446, 0.5039, 0.3643], ["O", 0.5357, 0.9441, 0.9324], ["Ti", 0.7116, 0.6685, 0.0941], ["Ti", 0.3211, 0.7344, 0.9024], ["Zr", 0.2509, 0.6847, 0.5973], ["Ti", 0.0913, 0.0721, 0.088], ["O", 0.8332, 0.5304, 0.5281], ["O", 0.1772, 0.4872, 0.2002], ["O", 0.0817, 0.7947, 0.5345], ["O", 0.9439, 0.1544, 0.0371], ["Ti", 0.1514, 0.6323, 0.2946], ["O", 0.9644, 0.6165, 0.3711], ["O", 0.8839, 0.9558, 0.5233], ["Ti", 0.9691, 0.656, 0.5441], ["Ti", 0.672, 0.0096, 0.8378], ["O", 0.7445, 0.4996, 0.0454]]}, "run_times": ["r²SCAN and HSE06 on the channel's crystal in our DFT code (8 atoms): 26 s on 16 vCPUs (Intel Xeon).", "melt and quench of the insulator on the channel with PET-MAD, 10 runs (221 atoms): 672 to 1,486 s each on 16 vCPUs (AMD EPYC, Intel Xeon).", "r²SCAN relaxation of the stack in our DFT code, 10 runs (221 atoms): 139 to 474 s each on 16 vCPUs (AMD EPYC, Intel Xeon).", "melt, quench and vibrations of the glass with PET-MAD, on its energy's gradient, 6 runs (102 atoms): 3,658 to 3,861 s each on 4 vCPUs (AMD EPYC).", "r²SCAN relaxation of the glass in our DFT code, 6 runs (102 atoms): 208 to 464 s each on 16 vCPUs (AMD EPYC, Intel Xeon).", "levels of the glass in our DFT code, once with HSE06 and twice with dielectric-dependent PBE0, 6 runs (102 atoms): 257 to 1,268 s each on 16 vCPUs (AMD EPYC, Intel Xeon)."]}